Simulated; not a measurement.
{"formula": "Mg2Sn", "space_group": "Fm-3m", "property": "the electronic permittivity and Born charges in a chosen functional, on the same structure", "method": {"name": "the electrons' response, starting from the crystal as relaxed in r²SCAN", "program": "our DFT code", "settings": {"functional": "r2scan"}, "run_in": "r²SCAN", "as_run": ["Our DFT code calculated the response to a field by perturbation theory in r²SCAN, on the structure from r²SCAN."], "by_quantity": ["birefringence: r²SCAN, on the structure from r²SCAN, of the electrons alone, at long wavelengths; in size", "electronic permittivity: r²SCAN, on the structure from r²SCAN", "refractive index: r²SCAN, on the structure from r²SCAN, of the electrons alone, at long wavelengths"], "in_general": "Perturbation theory in the chosen functional, with no U, gives the electrons' response to a uniform field, with local fields and exchange and correlation. The structure and magnetic order stay the ground state's, so a difference between functionals is the electrons' alone. Against about 20 crystals' measurements, the mean permittivity in PBEsol was typically 10% high, in r²SCAN 4% high and in HSE06 2% off, more at narrow gaps. Our DFT code, or in a repeat VASP, gives the permittivity and the Born charges, and our own scripts impose the crystal's symmetry and the charges' sum rule, and take square roots for the indices."}, "notes": ["Our DFT code calculated the response to a field by perturbation theory in r²SCAN, on the structure from r²SCAN."], "values": {"electronic_permittivity_in_r²SCAN": 15.19, "refractive_index_in_r²SCAN": 3.897, "birefringence_in_r²SCAN": 0}, "structure": {"cell": {"a": 6.761}, "sites": [["Mg", "8c", 0.25, 0.25, 0.25], ["Sn", "4a", 0, 0, 0]], "relaxed_in": "r²SCAN", "starting_structure": "a measured one from the Crystallography Open Database"}, "notes_on_the_results": {"notes": ["Electronic permittivity ε∞, with the ions held: 15.19. Well below the gap and above the vibrations, the mean gives a refractive index of 3.897.", "Born charges in e, as means over directions: Mg +1.87, Sn −3.74."]}, "run_times": {"this_calculation": ["Our DFT code, r²SCAN single point (3 atoms, 6×6×6 k-mesh): 1 s on 4 vCPUs (Intel Xeon).", "Our DFT code, r²SCAN DFPT permittivity and Born charges with their ground state (3 atoms, 6×6×6 k-mesh, 10×10×10 non-uniform k-mesh for the field's response in a reduced basis): 41 s on 4 vCPUs (Intel Xeon).", "Together these used 2.8 vCPU-minutes."]}}